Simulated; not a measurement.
{"formula": "SrCaInAl", "space_group": "F-43m", "property": "orbital make-up of the electronic states", "method": {"name": "r²SCAN, with Löwdin's projections of the states", "program": "our DFT code", "known_error": "In our tests on 61 crystals, our DFT code and VASP agreed within 0.05 eV on a centre and 1 point on a share nine times in ten, but another choice of orbitals often changes a share by 10 to 60% of itself, and typically moves a centre by 0.1 eV, or by 0.3 for an early metal's d and 0.7 for a metal's p."}, "notes": ["Our DFT code projects the states on free atoms' orbitals, made orthogonal by Löwdin's method, and our own script averages over energy, so counts and shares are approximate.", "A shell's centre is the mean energy of the middle 80% of its filled states, over all its element's atoms, and its marks are the means around their 10% and 90% points. Its count includes its share of the bonds, so a formally empty shell has one too.", "Energies are from the Fermi level, and states are counted down to −17 eV. A shell may have gaps between its marks, so its centre is a mean and needn't be a level. Weight in a distant band can pull a mark far out, and the centre too.", "Densities of states are of both spins, and are converged to about 5%, except beside narrow peaks and in dips. Those at the Fermi level are averaged over about 0.1 eV, so beside a steep edge they take in its tail.", "The rest of the states lies in shells that aren't named, such as most elements' outer s, or in no orbital, as between the atoms. Most metals' empty p shells aren't projected on, so their neighbours' counts and shares take in part of that weight.", "The empty d shells of Sr and Ca are projected on for the shares, and not for the counts.", "The d shells of Sr and Ca are wide enough to take in part of the neighbours' states, so their weight at the Fermi level can be too high.", "These states are calculated without spin–orbit coupling, which would split In 5p."], "values": {"filled_shells": {"In 5s": {"electrons_per_atom": 1.6, "centre_eV": -5.27, "lower_mark_eV": -6.3, "upper_mark_eV": -2.8}, "In 5p": {"electrons_per_atom": 2.7, "centre_eV": -1.41, "lower_mark_eV": -3.8, "upper_mark_eV": -0.4}, "Al 3p": {"electrons_per_atom": 2.6, "centre_eV": -1.32, "lower_mark_eV": -3.6, "upper_mark_eV": -0.3}}, "states_at_the_fermi_level_per_eV_per_atom": 0.5, "mean_states_per_eV_per_atom_in_ranges_from_the_fermi_level": {"−1.5 to 0 eV": 0.7, "−0.3 to 0 eV": 0.43, "0 to 0.3 eV": 0.46, "0 to 1.5 eV": 0.49}, "shares_at_the_fermi_level_percent": {"Al 3p": 31, "In 5p": 24, "Ca 3d": 20, "Sr 4d": 17, "In 5s": 2, "the rest": 6}, "states_at_the_fermi_level_per_eV_per_atom_of_its_element": {"Sr 4d": 0.34, "Ca 3d": 0.4, "In 5s": 0.046, "In 5p": 0.47, "Al 3p": 0.61}}, "structure": {"cell": {"a": 7.789}, "sites": [["Sr", "4a", 0, 0, 0], ["Ca", "4b", 0.5, 0.5, 0.5], ["In", "4c", 0.25, 0.25, 0.25], ["Al", "4d", 0.75, 0.75, 0.75]], "relaxed_in": "r²SCAN", "starting_structure": "a calculated one from the Alexandria database"}, "ground_state": {"method": "r²SCAN", "program": "our DFT code", "energy_above_hull_meV_per_atom": 105, "magnetic_order": "none"}, "notes_on_the_results": {"notes": ["Within 1.5 eV of the Fermi level the density of states, per eV and atom and averaged over about 0.1 eV, is highest (1.12) at −1.40 eV. It stays above half of that from −1.63 to −0.33 eV, which reaches beyond those 1.5 eV. Within 1.5 eV of the Fermi level it is lowest (0.41) at −0.15 eV."]}, "run_times": {"this_property": ["Our DFT code, r²SCAN single point with density of states, 2 runs (4 atoms, 8×8×8 k-mesh, 15×15×15 k-mesh for the density of states): 10 to 30 s each on 4 vCPUs.", "Of these, the runs added for the analysis of the shells (methods run: r²SCAN) used 40 vCPU-seconds.", "Of these, the runs added for the analysis of the Fermi level (methods run: r²SCAN) used 2.0 vCPU-minutes.", "A calculation may also rest on runs that weren't added for it."]}}